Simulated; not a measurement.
{"formula": "Tl2Ba2CuO6", "space_group": "Cmce", "property": "Bader charges", "method": {"name": "r²SCAN+U (U = 3 eV on Cu), with Bader's analysis of the density", "program": "our DFT code", "known_error": "In our tests on over 100 crystals, our DFT code's and VASP's mean charges of an element differed by 0.01 e in the median, and by about 0.3 e at most, in perchlorates, where our DFT code's match a calculation with all the electrons."}, "notes": ["Sites are numbered by element in the order of the structure's list, and are given only where an element's atoms differ by 0.05 e or more.", "A Bader charge is not an oxidation state: in a salt it's usually smaller, and in an alloy it also counts how the atoms share the space.", "Our own script averages the atoms' charges, and gives any maximum of the density on a bond between two like atoms of a non-metal or metalloid to those atoms.", "The values leave out spin–orbit coupling.", "The remaining notes are on the crystal's structure and ground state.", "In our tests on ten oxides and oxychlorides of divalent Cu, the gap in r²SCAN with a U missed measured ones by 0.4 eV on average, and was from 1.0 too narrow to 0.4 too wide.", "r²SCAN+U can choose the wrong magnetic order, or give one to a crystal that really has none.", "Where Cu is beyond divalent, the gap and the moments can be false: r²SCAN with a U gave both to LaCuO₃, whose films are paramagnetic metals (Wang et al., arXiv:2504.07369, 2025)."], "values": {"mean_charges_e": {"Tl": 1.4, "Ba": 1.56, "Cu": 1.1, "O": -1.17}, "charges_of_unlike_sites_e": {"O1": -1.27, "O2": -1.14, "O3": -1.11}, "mean_basin_volumes_Å3": {"Tl": 19.3, "Ba": 22.6, "Cu": 9.9, "O": 14.0}}, "structure": {"cell": {"a": 5.471, "b": 23.543, "c": 5.518}, "sites": [["Tl", "8f", 0, 0.2021, 0.0134], ["Ba", "8f", 0, 0.0802, 0.5008], ["Cu", "4a", 0, 0, 0], ["O", "8e", 0.25, 0, 0.25], ["O", "8f", 0, 0.1176, 0.0018], ["O", "8f", 0, 0.212, 0.46]], "relaxed_in": "r²SCAN+U (U = 3 eV on Cu)", "starting_structure": "a measured one from the Crystallography Open Database"}, "ground_state": {"method": "r²SCAN+U", "program": "our DFT code", "energy_above_hull_meV_per_atom": 0, "magnetic_order": "antiferromagnetic"}, "run_times": {"this_property": ["Our DFT code, r²SCAN+U single point with Bader charges (22 atoms, 100 k-points, spin-polarised): 39 s on 16 vCPUs (AMD EPYC)."]}}